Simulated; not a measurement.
{"formula": "Sr4Ca3Mg", "space_group": "P4/mmm", "property": "surface energy and work function", "of": {"face": "(1 0 0)", "termination": "half a plane of Sr, with Ca3Mg at 2.10 Å beneath it as cut"}, "method": {"name": "r²SCAN on a slab", "program": "dft"}, "notes": ["The cut leaves half of one plane on each side, and a face that ends in a whole plane can have very different values.", "The cut breaks 13.5 Sr–Ca (4.11 to 4.12 Å), 5.6 Sr–Sr (4.15 to 4.19 Å), 4.5 Sr–Mg (3.62 Å) and 3.4 Ca–Ca (4.19 Å) bonds per nm², for the two new faces together.", "The slab is bare and stoichiometric. A learned potential (PET-OMat) chose its cut and starting positions, from which r²SCAN relaxed it."], "caution": "Some of these results are doubtful; see the notes after them.", "values": {"surface_energy_J_per_m2": null, "work_function_eV": null}, "structure": {"cell": {"a": 4.19, "c": 21.239}, "sites": [["Sr", "2g", 0, 0, 0.1338], ["Sr", "2g", 0, 0, 0.4023], ["Ca", "1c", 0.5, 0.5, 0], ["Ca", "2h", 0.5, 0.5, 0.2677], ["Mg", "1d", 0.5, 0.5, 0.5]], "relaxed_in": "r²SCAN", "starting_structure": "a calculated one from the Alexandria database", "slab": {"atoms": 24, "thickness_A": 12.6, "surface_cell": {"a": 4.19, "b": 21.24, "gamma": 90.0}}}, "ground_state": {"method": "r²SCAN", "program": "dft", "energy_above_hull_meV_per_atom": 38, "magnetic_order": "none"}, "notes_on_the_results": {"notes": ["More than 3.5 Å below the face, neighbouring atoms move 0.6 Å against each other as the slab relaxes, so it may no longer be a piece of this crystal. So its figures are unreliable, and none is given as a value."], "on_the_method": {"known_error": "None applies, since it gives no value."}}, "run_times": {"this_property": ["The learned potential PET-OMat, first guess at the structure, which DFT may not use (8 atoms): 14 s on 4 vCPUs (AMD EPYC).", "The learned potential PET-OMat, screening and relaxations of candidate slabs, 3 runs (at most 112 atoms): from 32 s (1 face) to 3.9 min (15 faces) on 16 vCPUs, summing to 5.5 min.", "r²SCAN relaxation in a fixed cell, 9 runs (cell with vacuum): from 16 s (8 atoms, 81 k-points, 3 steps) to 3.1 min (24 atoms, 18 k-points, 6 steps) on 16 vCPUs (Intel Xeon), summing to 18 min.", "r²SCAN single point, 2 runs (8 atoms, 169 k-points, cell with vacuum): 33 to 34 s each on 4 vCPUs (Intel Xeon).", "r²SCAN single point, 11 runs: from 12 s (8 atoms, 676 k-points) to 3.3 min (48 atoms, 26 k-points, cell with vacuum) on 16 vCPUs, summing to 12 min.", "Together these used 9.7 vCPU-hours.", "These runs were for 9 cuts of its faces together."]}}